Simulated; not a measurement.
{"material": "amorphous SiO₂/largely crystalline HfO₂ with an oxide layer of 50% In and 50% Mo", "family": "dipole layers between amorphous silica and largely crystalline hafnia", "design": {"dopant": "Mo", "codopant": "In", "share": 50}, "added_cations_1e14_per_cm2": {"In": 3.63, "Mo": 3.63}, "method": "Learned potentials made this structure. NEP89 quenched the two films, and PET-MAD relaxed them, and then, with every mass set to 25 u, melted the middle of the stack at 5000 K, held it at 3200 K for 4.5 ps, cooled it to 1400 K in 9 ps and then to 100 K, and relaxed it. r²SCAN at 500 eV (PAW, Γ point, dipole correction) then relaxed it for up to 12 steps, towards 0.12 eV/Å. Atoms tagged 0 stayed where the potentials put them, and those tagged 2 moved as one body. The undoped stacks' and crystalline oxides' values were calculated beforehand in the DFT code, with the same PAW files. A threshold shift is the vacuum step of a blank, which is the same stack with a layer of HfO₂, less this stack's.", "check_against_measurements": "This method missed its check: for six elements, differences between mean shifts were 0.32 V off, where 0.25 was allowed and predicting no change gives 0.44. That supports a large change's direction, and not its size. The other quantities are unchecked. No measured shift was compared for In. No measured shift was compared for Mo.", "limits": "There is no silicon channel, gate metal or fixed charge, and the layer was put at the interface by hand. The potentials have no explicit long-range electrostatics. PET-MAD's energies favour large dipoles more than r²SCAN's do, so it probably exaggerates differences between layers. The slab's free faces can set its gap. The melt's height is fixed by an assumed volume for each oxide, which the added thickness mostly repeats.", "note": "This is one small glass. Its step scatters from glass to glass by 0.6 to 1.2 V, depending on the layer, so only the mean of many is a prediction. A state's shares are as the DFT code divides it among the atoms, and another division would give other shares.", "zero_of_the_shifts": "The blank only adds HfO₂ to HfO₂, which should shift nothing, yet its vacuum step lies 0.26 ± 0.05 V from that of the stack with no layer, for an unknown cause. So the zero of these shifts is unsure by about that much, and those from the blank were mostly more negative than the measured ones. This layer's mean shift is negative from the blank and positive from the stack with no layer, so the calculation doesn't show which way it moves a threshold.", "threshold_shift_of_all_cells_V": {"mean": -0.236, "standard_error": 0.079, "cells": 126, "mean_from_the_stack_with_no_layer": 0.022}, "r2SCAN": {"vacuum_step_hafnia_less_silica_eV": -1.529, "slab_gap_eV": 1.998, "highest_filled_state_shares": {"Si": 0.01, "O": 0.96, "Hf": 0.01, "Mo": 0.02, "In": 0.01}, "lowest_empty_state_shares": {"Si": 0.0, "O": 0.33, "Hf": 0.02, "Mo": 0.59, "In": 0.05}, "threshold_shift_V": 0.567, "largest_force_left_eV_per_angstrom": 0.088, "dopants": {"In": {"effective_coordination_number": 5.17, "oxygen_bond_angstrom": 2.142, "share_of_its_oxygens_on_Si": 0.32, "share_of_its_oxygens_on_Hf": 0.53}, "Mo": {"effective_coordination_number": 4.31, "oxygen_bond_angstrom": 1.813, "share_of_its_oxygens_on_Si": 0.16, "share_of_its_oxygens_on_Hf": 0.47}}, "Si_O_Si_bridges": 43, "oxygens_on_one_Si": 10, "O_O_bonds": 0}, "structure_from_the_learned_potentials": {"cell_angstrom": [10.5, 10.5, 30.0], "elements": "Si O Si O O Si Si O Si O O O O Si O Si O O O O Si O Si O O Si Si Si O O O O Si O O Si O O O Si O O O Si O Si O O O O O O O Si Si O O O O O O O Si Si Si O Si O O Si O O Hf Hf Hf Hf Hf O O O Hf Hf O Hf Hf O O O O O O Hf O O O O O O Hf Hf O Hf O O O O O O Hf O O O Hf O Hf O Hf Hf O O O O O Hf O Hf O O O O O Hf Hf O Hf Hf O O O O O O O O Mo In O O O O Mo In O O O O O O In Mo O O O O O O Mo O O In", "tags": "11110010100100000000010111100001010100101010001010110011000111111111001122212222211122112112121211111212111212122212112122121212122112212111212211111111111111111111111111", "positions_angstrom": [[7.138, 4.787, 9.143], [4.035, 2.398, 15.675], [0.861, 1.435, 11.886], [0.373, 0.345, 13.011], [0.617, 8.298, 5.81], [5.634, 7.336, 8.49], [5.495, 3.882, 11.511], [6.863, 6.361, 8.94], [9.821, 9.768, 13.651], [8.092, 10.269, 7.886], [0.619, 5.64, 5.945], [4.888, 8.124, 9.707], [3.835, 1.949, 5.319], [0.667, 4.243, 6.775], [4.625, 6.351, 7.664], [8.202, 0.136, 6.291], [4.425, 3.103, 7.561], [7.179, 9.641, 5.479], [0.771, 4.534, 8.374], [8.822, 2.155, 8.52], [4.677, 1.736, 8.399], [5.986, 3.964, 9.927], [8.435, 2.931, 7.153], [2.365, 9.231, 9.849], [9.028, 10.336, 15.018], [3.107, 5.992, 11.478], [3.855, 1.329, 11.284], [1.352, 7.004, 6.405], [7.817, 1.752, 6.168], [5.42, 7.312, 5.318], [9.778, 3.491, 6.453], [10.215, 9.093, 10.209], [3.579, 0.453, 5.962], [7.853, 1.561, 13.486], [2.006, 3.444, 6.343], [3.728, 8.808, 10.642], [9.753, 10.49, 5.811], [1.272, 7.04, 8.039], [3.392, 7.596, 11.685], [5.799, 8.831, 5.884], [4.222, 10.217, 11.346], [2.869, 7.014, 5.857], [2.467, 1.645, 12.071], [7.788, 0.97, 8.934], [6.238, 1.427, 8.723], [0.658, 9.84, 6.307], [8.433, 4.89, 10.134], [2.009, 0.063, 5.752], [0.074, 6.365, 10.196], [0.725, 9.852, 7.916], [8.002, 0.07, 10.311], [8.727, 9.51, 12.496], [3.978, 0.544, 7.54], [3.627, 3.347, 6.165], [9.156, 6.163, 10.911], [0.761, 0.866, 10.33], [5.976, 8.555, 7.477], [4.214, 4.76, 5.566], [7.401, 4.099, 7.676], [2.592, 5.74, 9.947], [8.331, 7.59, 10.867], [3.765, 1.763, 9.726], [8.581, 3.58, 15.91], [1.194, 5.894, 9.168], [8.768, 9.199, 10.914], [1.984, 5.504, 12.507], [0.925, 9.919, 9.539], [9.486, 5.49, 12.358], [4.566, 9.791, 5.401], [4.319, 6.324, 6.061], [0.031, 2.836, 12.176], [4.4, 5.055, 11.699], [6.894, 4.465, 23.15], [9.481, 2.712, 24.249], [4.231, 9.714, 24.242], [2.722, 1.033, 19.294], [9.484, 9.712, 24.246], [8.334, 0.965, 24.674], [5.485, 6.213, 22.666], [2.763, 6.214, 22.861], [1.647, 4.465, 23.153], [0.351, 6.315, 20.592], [1.841, 6.312, 19.218], [0.011, 2.713, 20.543], [9.48, 6.211, 24.248], [5.525, 4.468, 24.625], [9.39, 0.868, 20.786], [4.181, 4.525, 20.752], [0.275, 7.967, 24.615], [1.354, 8.062, 21.102], [9.188, 4.171, 14.535], [1.648, 7.965, 23.145], [4.121, 0.888, 20.776], [8.333, 4.465, 24.677], [6.876, 7.99, 16.942], [0.274, 4.46, 24.623], [1.421, 4.47, 21.031], [1.406, 0.93, 20.943], [0.546, 4.808, 13.596], [0.136, 9.7, 20.469], [2.537, 4.271, 17.193], [6.896, 7.96, 23.147], [4.393, 8.005, 17.101], [2.76, 2.717, 22.865], [9.487, 10.109, 18.586], [8.43, 4.57, 17.154], [6.726, 4.506, 20.922], [0.236, 2.707, 22.667], [5.264, 2.686, 20.538], [8.015, 6.211, 22.855], [4.189, 7.924, 20.167], [5.482, 2.723, 22.666], [6.898, 0.965, 23.147], [2.76, 9.715, 22.854], [5.332, 9.641, 20.544], [5.524, 0.966, 24.614], [7.928, 0.976, 19.297], [2.854, 8.095, 18.609], [8.334, 7.958, 24.674], [9.51, 4.754, 20.251], [8.01, 2.716, 22.86], [3.084, 7.968, 24.672], [6.642, 0.96, 20.976], [4.231, 2.716, 24.251], [6.54, 7.918, 21.091], [1.645, 0.964, 23.147], [6.79, 9.632, 19.131], [3.084, 0.963, 24.673], [9.177, 2.595, 18.988], [0.233, 9.716, 22.661], [5.525, 7.965, 24.618], [5.486, 6.215, 20.534], [7.946, 4.274, 19.09], [3.084, 4.468, 24.682], [4.233, 6.215, 24.251], [2.752, 4.409, 19.31], [5.483, 9.71, 22.658], [1.641, 9.671, 19.017], [6.024, 0.149, 15.122], [1.461, 2.761, 19.216], [0.24, 6.21, 22.668], [1.522, 3.308, 14.674], [0.274, 0.96, 24.621], [8.007, 9.712, 22.865], [0.528, 7.758, 15.891], [8.285, 8.169, 18.498], [9.564, 7.848, 20.064], [9.654, 7.556, 16.96], [6.664, 2.682, 19.062], [0.688, 6.124, 15.014], [5.604, 6.614, 17.302], [8.532, 3.431, 12.596], [7.44, 0.672, 17.173], [1.958, 7.377, 16.9], [0.954, 9.532, 16.057], [7.085, 2.894, 15.578], [9.354, 2.145, 16.096], [4.46, 5.839, 18.588], [10.309, 0.501, 16.857], [7.504, 1.127, 15.166], [4.155, 10.091, 18.556], [6.92, 6.223, 18.838], [10.458, 8.357, 14.086], [4.967, 2.367, 11.859], [3.936, 2.678, 18.972], [1.797, 1.421, 17.086], [2.473, 2.849, 16.127], [5.602, 5.594, 15.978], [6.733, 4.204, 12.452], [5.727, 9.886, 17.152]]}, "structure_after_r2SCAN": {"cell_angstrom": [10.5, 10.5, 30.0], "elements": "Si O Si O O Si Si O Si O O O O Si O Si O O O O Si O Si O O Si Si Si O O O O Si O O Si O O O Si O O O Si O Si O O O O O O O Si Si O O O O O O O Si Si Si O Si O O Si O O Hf Hf Hf Hf Hf O O O Hf Hf O Hf Hf O O O O O O Hf O O O O O O Hf Hf O Hf O O O O O O Hf O O O Hf O Hf O Hf Hf O O O O O Hf O Hf O O O O O Hf Hf O Hf Hf O O O O O O O O Mo In O O O O Mo In O O O O O O In Mo O O O O O O Mo O O In", "tags": "11110010100100000000010111100001010100101010001010110011000111111111001122212222211122112112121211111212111212122212112122121212122112212111212211111111111111111111111111", "positions_angstrom": [[7.19, 4.8, 9.142], [4.338, 2.58, 15.409], [0.965, 1.499, 11.82], [0.48, 0.382, 12.908], [0.617, 8.298, 5.81], [5.634, 7.336, 8.49], [5.597, 3.892, 11.523], [6.863, 6.361, 8.94], [9.991, 9.784, 13.583], [8.092, 10.269, 7.886], [0.619, 5.64, 5.945], [4.924, 8.147, 9.704], [3.835, 1.949, 5.319], [0.667, 4.243, 6.775], [4.625, 6.351, 7.664], [8.202, 0.136, 6.291], [4.425, 3.103, 7.561], [7.179, 9.641, 5.479], [0.771, 4.534, 8.374], [8.822, 2.155, 8.52], [4.677, 1.736, 8.399], [6.101, 3.926, 9.949], [8.435, 2.931, 7.153], [2.416, 9.266, 9.842], [9.288, 10.388, 14.975], [3.214, 6.007, 11.402], [3.942, 1.352, 11.29], [1.352, 7.004, 6.405], [7.817, 1.752, 6.168], [5.42, 7.312, 5.318], [9.778, 3.491, 6.453], [10.284, 9.156, 10.24], [3.579, 0.453, 5.962], [8.105, 1.636, 13.425], [2.006, 3.444, 6.343], [3.775, 8.841, 10.636], [9.753, 10.49, 5.811], [1.272, 7.04, 8.039], [3.45, 7.61, 11.657], [5.799, 8.831, 5.884], [4.294, 10.236, 11.346], [2.869, 7.014, 5.857], [2.561, 1.684, 12.067], [7.788, 0.97, 8.934], [6.238, 1.427, 8.723], [0.658, 9.84, 6.307], [8.507, 4.94, 10.105], [2.009, 0.063, 5.752], [0.163, 6.397, 10.205], [0.725, 9.852, 7.916], [8.036, 0.086, 10.315], [8.819, 9.512, 12.506], [3.978, 0.544, 7.54], [3.627, 3.347, 6.165], [9.231, 6.212, 10.888], [0.857, 0.932, 10.268], [5.976, 8.555, 7.477], [4.214, 4.76, 5.566], [7.401, 4.099, 7.676], [2.671, 5.748, 9.883], [8.394, 7.628, 10.831], [3.799, 1.784, 9.74], [8.849, 3.63, 15.861], [1.241, 5.887, 9.154], [8.826, 9.233, 10.917], [2.1, 5.498, 12.421], [0.981, 9.961, 9.525], [9.57, 5.55, 12.335], [4.566, 9.791, 5.401], [4.319, 6.324, 6.061], [0.164, 2.907, 12.115], [4.515, 5.087, 11.626], [7.31, 4.585, 23.029], [9.898, 2.832, 24.127], [4.647, 9.834, 24.12], [3.122, 1.145, 19.167], [9.9, 9.832, 24.125], [8.751, 1.086, 24.553], [5.901, 6.333, 22.544], [3.18, 6.334, 22.74], [2.064, 4.585, 23.031], [0.788, 6.433, 20.471], [2.283, 6.422, 19.094], [0.422, 2.827, 20.425], [9.897, 6.331, 24.126], [5.942, 4.588, 24.504], [9.797, 0.97, 20.67], [4.593, 4.642, 20.62], [0.691, 8.087, 24.493], [1.781, 8.183, 20.975], [9.384, 4.222, 14.467], [2.064, 8.086, 23.023], [4.523, 1.001, 20.654], [8.75, 4.585, 24.555], [7.288, 8.052, 16.824], [0.69, 4.58, 24.501], [1.848, 4.585, 20.905], [1.819, 1.045, 20.818], [0.687, 4.861, 13.54], [0.54, 9.813, 20.344], [2.914, 4.372, 17.059], [7.313, 8.08, 23.025], [4.783, 8.095, 16.985], [3.177, 2.837, 22.743], [9.867, 10.218, 18.469], [8.767, 4.652, 17.077], [7.14, 4.625, 20.82], [0.652, 2.827, 22.545], [5.662, 2.801, 20.419], [8.432, 6.331, 22.733], [4.601, 8.014, 20.016], [5.898, 2.843, 22.544], [7.314, 1.085, 23.025], [3.177, 9.836, 22.732], [5.724, 9.743, 20.434], [5.94, 1.086, 24.492], [8.316, 1.094, 19.18], [3.24, 8.22, 18.459], [8.751, 8.078, 24.553], [9.942, 4.876, 20.146], [8.426, 2.837, 22.738], [3.5, 8.089, 24.55], [7.046, 1.068, 20.855], [4.648, 2.836, 24.13], [6.944, 8.035, 20.974], [2.061, 1.085, 23.026], [7.17, 9.726, 19.029], [3.5, 1.083, 24.551], [9.563, 2.717, 18.907], [0.649, 9.836, 22.54], [5.941, 8.085, 24.496], [5.894, 6.338, 20.413], [8.35, 4.4, 19.026], [3.5, 4.588, 24.56], [4.649, 6.336, 24.129], [3.158, 4.51, 19.17], [5.9, 9.831, 22.537], [2.019, 9.791, 18.872], [6.317, 0.205, 15.058], [1.853, 2.875, 19.085], [0.656, 6.33, 22.546], [1.724, 3.4, 14.605], [0.691, 1.08, 24.499], [8.423, 9.832, 22.743], [0.873, 7.847, 15.766], [8.659, 8.266, 18.418], [9.992, 7.959, 19.95], [10.048, 7.681, 16.891], [7.061, 2.812, 18.957], [0.961, 6.19, 14.945], [6.008, 6.699, 17.153], [8.656, 3.52, 12.531], [7.76, 0.752, 17.107], [2.333, 7.515, 16.763], [1.288, 9.636, 15.824], [7.364, 2.944, 15.563], [9.648, 2.206, 16.027], [4.915, 5.884, 18.43], [10.7, 0.58, 16.727], [7.793, 1.185, 15.107], [4.522, 10.179, 18.452], [7.335, 6.351, 18.752], [10.673, 8.381, 13.978], [5.062, 2.378, 11.865], [4.339, 2.784, 18.854], [2.192, 1.518, 16.952], [2.8, 2.969, 15.974], [6.015, 5.696, 15.82], [6.815, 4.228, 12.484], [6.086, 9.931, 17.048]]}, "run_times": ["melt and quench of 2 cells with the learned potential PET-MAD, 64 runs (170 atoms): 1,964 to 9,350 s each on 4 vCPUs (AMD EPYC, Intel Xeon).", "r²SCAN relaxation, 128 runs (170 atoms): 116 to 1,309 s each on 16 vCPUs (AMD EPYC, Intel Xeon).", "HSE06 single point, 4 runs (170 atoms): 805 to 995 s each on 16 vCPUs (Intel Xeon)."]}